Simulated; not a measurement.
{"formula": "K2ZnP2O7", "space_group": "P4_2/mnm", "property": "Raman spectrum", "method": {"name": "harmonic modes at Γ, from force constants, Born charges and Raman tensors by perturbation theory in r²SCAN, with Placzek's formula for a powder's areas at 532 nm and 300 K, off resonance", "program": "The DFT code, with our own scripts for the modes, their symmetries and their areas", "known_error": "In our tests on 40 insulators, half of 110 measured Raman lines were met within 1.4%, and nine in ten within 7%; the line of largest area was the one that is measured strongest in 8 of 10 crystals (whose spectra we took from memory), and no efficiency was set against a measured one."}, "notes": ["Strongest means of largest area. Widths aren't calculated, and a narrow line may stand taller.", "Only a few kinds of bond are examined in naming a mode's motion, so it may also stretch others.", "The remaining notes are on the crystal's structure and ground state.", "The gap in r²SCAN is typically 20 to 30% too narrow, by our tests."], "caution": "Some of these results are doubtful; see the notes after them.", "values": {"lines_allowed_by_symmetry": 47, "strongest_line_cm-1": 1020, "strongest_line_percent_of_area": 29, "strongest_line_efficiency_1e-9_per_cm_per_sr": 28, "total_efficiency_1e-9_per_cm_per_sr": 97, "lines": [{"frequency_cm-1": 61, "symmetry": "Eg", "area_percent_of_strongest": "<1", "kinetic_energy_and_motion": "O 41%, Zn 36%, P 23%; shifts P₂O₇ groups"}, {"frequency_cm-1": 76, "symmetry": "B1g", "area_percent_of_strongest": 2, "kinetic_energy_and_motion": "K 88%"}, {"frequency_cm-1": 84, "symmetry": "Eg", "area_percent_of_strongest": 3, "kinetic_energy_and_motion": "O 61%, Zn 21%"}, {"frequency_cm-1": 88, "symmetry": "B1g", "area_percent_of_strongest": "<1", "kinetic_energy_and_motion": "Zn 48%, K 39%"}, {"frequency_cm-1": 96, "symmetry": "Eg", "area_percent_of_strongest": "<1", "kinetic_energy_and_motion": "O 43%, K 35%, P 22%"}, {"frequency_cm-1": 100, "symmetry": "B2g", "area_percent_of_strongest": "<1", "kinetic_energy_and_motion": "Zn 53%, O 31%"}, {"frequency_cm-1": 110, "symmetry": "A1g", "area_percent_of_strongest": 10, "kinetic_energy_and_motion": "K 47%, O 34%, P 18%"}, {"frequency_cm-1": 123, "symmetry": "B1g", "area_percent_of_strongest": "<1", "kinetic_energy_and_motion": "O 55%, K 33%"}, {"frequency_cm-1": 130, "symmetry": "Eg", "area_percent_of_strongest": 8, "kinetic_energy_and_motion": "O 58%, Zn 28%"}, {"frequency_cm-1": 141, "symmetry": "Eg", "area_percent_of_strongest": 8, "kinetic_energy_and_motion": "O 51%, K 25%"}, {"frequency_cm-1": 142, "symmetry": "B1g", "area_percent_of_strongest": "<1", "kinetic_energy_and_motion": "K 40%, Zn 25%, O 25%"}, {"frequency_cm-1": 147, "symmetry": "Eg", "area_percent_of_strongest": 2, "kinetic_energy_and_motion": "K 62%, O 23%"}, {"frequency_cm-1": 149, "symmetry": "A1g", "area_percent_of_strongest": 9, "kinetic_energy_and_motion": "K 85%"}, {"frequency_cm-1": 153, "symmetry": "B2g", "area_percent_of_strongest": "<1", "kinetic_energy_and_motion": "K 93%"}, {"frequency_cm-1": 168, "symmetry": "Eg", "area_percent_of_strongest": 2, "kinetic_energy_and_motion": "K 57%, O 35%"}, {"frequency_cm-1": 178, "symmetry": "B2g", "area_percent_of_strongest": "<1", "kinetic_energy_and_motion": "K 85%"}, {"frequency_cm-1": 197, "symmetry": "B2g", "area_percent_of_strongest": "<1", "kinetic_energy_and_motion": "O 33%, Zn 32%, P 25%"}, {"frequency_cm-1": 204, "symmetry": "A1g", "area_percent_of_strongest": 16, "kinetic_energy_and_motion": "K 45%, O 36%, P 19%"}, {"frequency_cm-1": 228, "symmetry": "B2g", "area_percent_of_strongest": "<1", "kinetic_energy_and_motion": "O 72%; bends P₂O₇ groups"}, {"frequency_cm-1": 238, "symmetry": "A1g", "area_percent_of_strongest": 6, "kinetic_energy_and_motion": "O 70%, K 22%; bends P₂O₇ groups"}, {"frequency_cm-1": 247, "symmetry": "B1g", "area_percent_of_strongest": "<1", "kinetic_energy_and_motion": "O 88%; bends P₂O₇ groups"}, {"frequency_cm-1": 250, "symmetry": "Eg", "area_percent_of_strongest": 4, "kinetic_energy_and_motion": "Zn 52%, O 36%"}, {"frequency_cm-1": 314, "symmetry": "Eg", "area_percent_of_strongest": 31, "kinetic_energy_and_motion": "O 86%; bends P₂O₇ groups"}, {"frequency_cm-1": 319, "symmetry": "A1g", "area_percent_of_strongest": 4, "kinetic_energy_and_motion": "O 92%; bends P₂O₇ groups"}, {"frequency_cm-1": 321, "symmetry": "Eg", "area_percent_of_strongest": 2, "kinetic_energy_and_motion": "O 72%, Zn 21%"}, {"frequency_cm-1": 333, "symmetry": "B2g", "area_percent_of_strongest": 3, "kinetic_energy_and_motion": "O 86%; bends P₂O₇ groups"}, {"frequency_cm-1": 420, "symmetry": "B1g", "area_percent_of_strongest": 1, "kinetic_energy_and_motion": "O 86%; bends P₂O₇ groups"}, {"frequency_cm-1": 459, "symmetry": "Eg", "area_percent_of_strongest": 2, "kinetic_energy_and_motion": "O 94%; bends P₂O₇ groups"}, {"frequency_cm-1": 497, "symmetry": "B1g", "area_percent_of_strongest": 2, "kinetic_energy_and_motion": "O 66%, P 34%; bends P₂O₇ groups"}, {"frequency_cm-1": 497, "symmetry": "B2g", "area_percent_of_strongest": 2, "kinetic_energy_and_motion": "O 97%; bends P₂O₇ groups"}, {"frequency_cm-1": 504, "symmetry": "A1g", "area_percent_of_strongest": 6, "kinetic_energy_and_motion": "O 99%; bends P₂O₇ groups"}, {"frequency_cm-1": 507, "symmetry": "Eg", "area_percent_of_strongest": "<1", "kinetic_energy_and_motion": "O 56%, P 42%; bends P₂O₇ groups"}, {"frequency_cm-1": 542, "symmetry": "Eg", "area_percent_of_strongest": 4, "kinetic_energy_and_motion": "O 73%, P 25%; bends P₂O₇ groups"}, {"frequency_cm-1": 585, "symmetry": "Eg", "area_percent_of_strongest": "<1", "kinetic_energy_and_motion": "O 81%, P 17%; bends P₂O₇ groups"}, {"frequency_cm-1": 620, "symmetry": "A1g", "area_percent_of_strongest": 12, "kinetic_energy_and_motion": "O 69%, P 31%; bends P₂O₇ groups"}, {"frequency_cm-1": 634, "symmetry": "B2g", "area_percent_of_strongest": "<1", "kinetic_energy_and_motion": "O 74%, P 24%; bends P₂O₇ groups"}, {"frequency_cm-1": 691, "symmetry": "A1g", "area_percent_of_strongest": 65, "kinetic_energy_and_motion": "O 52%, P 48%; stretches P–O symmetrically"}, {"frequency_cm-1": 704, "symmetry": "B2g", "area_percent_of_strongest": 2, "kinetic_energy_and_motion": "O 53%, P 47%; stretches P–O symmetrically"}, {"frequency_cm-1": 884, "symmetry": "Eg", "area_percent_of_strongest": "<1", "kinetic_energy_and_motion": "O 80%, P 20%; stretches P–O"}, {"frequency_cm-1": 997, "symmetry": "Eg", "area_percent_of_strongest": "<1", "kinetic_energy_and_motion": "O 99%; stretches P–O"}, {"frequency_cm-1": 1016, "symmetry": "B2g", "area_percent_of_strongest": 4, "kinetic_energy_and_motion": "O 80%, P 20%; stretches P–O symmetrically"}, {"frequency_cm-1": 1020, "symmetry": "A1g", "area_percent_of_strongest": 100, "kinetic_energy_and_motion": "O 82%, P 18%; stretches P–O symmetrically"}, {"frequency_cm-1": 1039, "symmetry": "Eg", "area_percent_of_strongest": "<1", "kinetic_energy_and_motion": "O 56%, P 44%; stretches P–O antisymmetrically"}, {"frequency_cm-1": 1041, "symmetry": "B1g", "area_percent_of_strongest": 8, "kinetic_energy_and_motion": "O 58%, P 42%; stretches P–O antisymmetrically"}, {"frequency_cm-1": 1173, "symmetry": "Eg", "area_percent_of_strongest": "<1", "kinetic_energy_and_motion": "O 57%, P 43%; stretches P–O antisymmetrically"}, {"frequency_cm-1": 1199, "symmetry": "A1g", "area_percent_of_strongest": 19, "kinetic_energy_and_motion": "O 57%, P 43%; stretches P–O antisymmetrically"}, {"frequency_cm-1": 1251, "symmetry": "B2g", "area_percent_of_strongest": "<1", "kinetic_energy_and_motion": "O 55%, P 45%; stretches P–O antisymmetrically"}], "optical_modes_by_where_symmetry_allows_them": {"Raman": "10A1g + 8B1g + 11B2g + 18Eg", "infrared": "10A2u + 19Eu", "neither Raman nor infrared": "6A1u + 7A2g + 10B1u + 5B2u"}, "mean_electronic_permittivity": 2.4}, "structure": {"cell": {"a": 7.861, "c": 11.32}, "sites": [["K", "4f", 0.1493, 0.1493, 0], ["K", "4g", 0.3154, 0.6846, 0], ["Zn", "4d", 0, 0.5, 0.25], ["P", "8j", 0.3629, 0.3629, 0.217], ["O", "4e", 0, 0, 0.3337], ["O", "8j", 0.3638, 0.3638, 0.349], ["O", "16k", 0.0789, 0.6963, 0.3413]], "relaxed_in": "r²SCAN", "starting_structure": "a measured one from the Crystallography Open Database"}, "ground_state": {"method": "r²SCAN", "program": "dft", "energy_above_hull_meV_per_atom": 0, "magnetic_order": "none"}, "notes_on_the_results": {"notes": ["The line at 691 cm⁻¹ is 65% as strong as the strongest, so the calculation's error could make them change places.", "In the vibration at 1020 cm⁻¹, with the largest move of an atom taken as 0.1 Å, the first-order changes of length include −0.05 to +0.12 Å for P–O (1.49 to 1.63 Å long, and changing most at 1.54), −0.07 Å for Zn–O (1.96 Å long) and −0.04 to +0.01 Å for K–O (2.63 to 2.90 Å long, and changing most at 2.63).", "For the three strongest lines, the sites with at least 15% of the kinetic energy are: O3 (70%) and P (18%) in the A1g line at 1020 cm⁻¹; P (48%), O1 (20%) and O3 (18%) in the A1g line at 691 cm⁻¹; O2 (58%) and O3 (25%) in the Eg line at 314 cm⁻¹. An element's sites are numbered in the structure's order.", "A separate calculation of its harmonic spectrum, by frozen waves, found no imaginary mode at its own wavevectors."]}, "run_times": {"this_property": ["r²SCAN DFPT Γ-point phonons, permittivity and Born charges with their ground state (48 atoms, 18 k-points, further k-points of its own for the field's response): 81 s on 16 vCPUs (AMD EPYC).", "r²SCAN DFPT Raman tensors and χ⁽²⁾ with their ground state (48 atoms, 2×2×2 k-mesh, 18-point k-mesh for the density and further k-points of its own for the field's response): 2.0 min on 16 vCPUs (Intel Xeon).", "Together these used 53 vCPU-minutes."]}}